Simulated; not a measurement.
{"material": "Pb(111) on TaSi₂(10−11) (C40 structure)", "family": "metal films on silicides and a germanide", "design": {"metal": "Pb(111)", "substrate": "TaSi2(10-11)"}, "interface": "Pb(111) on TaSi₂(10−11) (C40 structure)", "metal_structure": "fcc", "model": "A clean film on a clean face, at 0 K. It is strained to a common cell with at least six of its atoms to a layer, and never to a smaller one or a multiple of that, even where the two lattices match, so it usually meets the face at many different sites. The work of adhesion is the work to part them, or twice the metal's surface energy if that is less. The contact angle follows from it by the Young–Dupré equation.", "method": "r²SCAN+rVV10 with PAW at 450 eV, in the DFT code. The learned potential PET-MAD searched for the face's reconstruction and the film's placing, and DFT relaxed the lowest that it found, with the ceramic's lower half held and the film's outer layers rigid. There is no dipole correction. Each material's crystal and surface energy, and an insulator's band edges, were calculated once beforehand, and aren't among this design's timed runs.", "check_against_measurements": {"summary": "No measurement of wetting was found for these crystals, so the values are unchecked. On insulating oxides and halides, the same method's changes were 0.73 J/m² off, against 0.84 for predicting none.", "properties": {}}, "work_of_adhesion_J_per_m2": 0.93, "work_to_part_J_per_m2": 1.43, "work_to_part_before_sides_relax_J_per_m2": 1.77, "work_to_part_by_PET_MAD_J_per_m2": 1.23, "given_back_as_sides_relax_J_per_m2": {"film": 0.29, "ceramic": 0.05}, "contact_angle_degrees": 0, "metal_surface_energy_J_per_m2": 0.47, "ceramic_surface_energy_mean_of_both_faces_J_per_m2": 2.44, "first_layer_above_highest_ceramic_atom_angstrom": 1.92, "first_layer_to_nearest_ceramic_atom": {"Pb–Si": {"least_angstrom": 2.71, "mean_angstrom": 2.98, "film_atoms": 14, "film_atoms_near_the_least": 8, "near_means_within_angstrom": 0.35}, "Pb–Ta": {"least_angstrom": 2.97, "mean_angstrom": 3.22, "film_atoms": 14, "film_atoms_near_the_least": 11, "near_means_within_angstrom": 0.35}}, "in_the_top_angstrom_of_a_cell_of_the_bare_face": "2 Si and 1 Ta", "area_angstrom2": 147.7, "film_principal_strains": [0.0286, -0.0348], "angle_as_laid_between_film_shortest_in_plane_bond_and_face_shortest_repeat_degrees": 18.0, "k_mesh": [3, 2, 1], "crystals": ["TaSi₂ is indexed in P6422, with a = 4.767 Å, c = 6.556 Å, as DFT relaxed it. It started from the Crystallography Open Database's entry 1532207, which PET-MAD relaxed first."], "structure_relaxed_by_PET_MAD": {"cell_angstrom": [[2.803, -9.112, 0.0], [14.809, 4.556, 0.0], [0.0, 0.0, 31.813]], "elements": ["Si", "Si", "Si", "Si", "Si", "Si", "Si", "Si", "Si", "Si", "Si", "Si", "Si", "Si", "Si", "Si", "Ta", "Ta", "Ta", "Ta", "Ta", "Ta", "Ta", "Ta", "Ta", "Ta", "Ta", "Ta", "Si", "Si", "Si", "Si", "Si", "Si", "Si", "Si", "Si", "Si", "Si", "Si", "Si", "Si", "Si", "Si", "Si", "Si", "Si", "Si", "Si", "Si", "Si", "Si", "Ta", "Ta", "Ta", "Ta", "Ta", "Ta", "Ta", "Ta", "Ta", "Ta", "Ta", "Ta", "Si", "Si", "Si", "Si", "Si", "Si", "Si", "Si", "Si", "Si", "Si", "Si", "Si", "Si", "Si", "Si", "Si", "Si", "Si", "Si", "Si", "Si", "Si", "Si", "Ta", "Ta", "Ta", "Ta", "Ta", "Ta", "Ta", "Ta", "Ta", "Ta", "Ta", "Ta", "Si", "Si", "Si", "Si", "Si", "Si", "Si", "Si", "Pb", "Pb", "Pb", "Pb", "Pb", "Pb", "Pb", "Pb", "Pb", "Pb", "Pb", "Pb", "Pb", "Pb", "Pb", "Pb", "Pb", "Pb", "Pb", "Pb", "Pb", "Pb", "Pb", "Pb", "Pb", "Pb", "Pb", "Pb", "Pb", "Pb", "Pb", "Pb", "Pb", "Pb", "Pb", "Pb", "Pb", "Pb", "Pb", "Pb", "Pb", "Pb", "Pb", "Pb", "Pb", "Pb", "Pb", "Pb", "Pb", "Pb", "Pb", "Pb", "Pb", "Pb", "Pb", "Pb"], "positions_angstrom": [[8.347, -3.622, 5.619], [15.051, 0.934, 5.619], [6.946, 0.934, 5.619], [16.452, -3.622, 5.619], [6.411, -4.965, 5.5], [13.115, -0.409, 5.5], [5.01, -0.409, 5.5], [14.517, -4.965, 5.5], [3.077, -3.959, 6.242], [9.78, 0.596, 6.242], [4.478, -8.515, 6.242], [11.182, -3.959, 6.242], [5.642, -2.119, 6.922], [12.346, 2.437, 6.922], [7.044, -6.675, 6.922], [13.748, -2.119, 6.922], [8.024, -1.247, 6.799], [14.727, 3.309, 6.799], [9.425, -5.803, 6.799], [16.129, -1.247, 6.799], [3.158, -1.491, 7.307], [12.664, -6.047, 7.307], [4.559, -6.047, 7.307], [11.263, -1.491, 7.307], [7.01, -4.055, 8.021], [13.713, 0.501, 8.021], [5.608, 0.501, 8.021], [15.115, -4.055, 8.021], [1.387, -3.316, 7.916], [8.09, 1.24, 7.916], [2.788, -7.872, 7.916], [9.492, -3.316, 7.916], [4.466, -3.614, 8.404], [11.17, 0.942, 8.404], [3.064, 0.942, 8.404], [12.571, -3.614, 8.404], [1.318, -0.78, 9.058], [10.825, -5.336, 9.058], [2.72, -5.336, 9.058], [9.424, -0.78, 9.058], [6.997, -1.497, 9.158], [13.701, 3.059, 9.158], [8.398, -6.053, 9.158], [15.102, -1.497, 9.158], [4.551, -1.086, 9.733], [14.058, -5.642, 9.733], [5.953, -5.642, 9.733], [12.656, -1.086, 9.733], [8.41, -3.706, 10.234], [15.113, 0.849, 10.234], [7.008, 0.849, 10.234], [16.515, -3.706, 10.234], [2.772, -2.887, 10.262], [9.476, 1.668, 10.262], [4.174, -7.443, 10.262], [10.878, -2.887, 10.262], [5.931, -3.164, 10.846], [12.641, 1.39, 10.855], [4.526, 1.398, 10.843], [14.04, -3.165, 10.863], [8.395, -1.148, 11.438], [15.093, 3.388, 11.45], [9.786, -5.695, 11.457], [16.496, -1.164, 11.463], [2.775, -0.439, 11.438], [12.286, -4.994, 11.47], [4.184, -5.002, 11.467], [10.896, -0.435, 11.46], [5.893, -0.659, 11.95], [15.404, -5.232, 11.969], [7.294, -5.222, 11.979], [14.0, -0.676, 11.987], [4.118, -2.401, 12.521], [10.805, 2.143, 12.528], [5.518, -6.955, 12.544], [12.221, -2.415, 12.55], [1.711, -3.174, 12.608], [8.384, 1.453, 12.598], [3.096, -7.712, 12.609], [9.794, -3.15, 12.612], [7.347, -2.727, 13.234], [14.088, 1.8, 13.27], [5.925, 1.852, 13.287], [15.476, -2.745, 13.31], [1.731, -0.803, 13.77], [11.209, -5.285, 13.907], [3.147, -5.332, 13.911], [9.82, -0.731, 13.774], [5.536, -4.495, 13.733], [12.241, 0.028, 13.771], [4.117, 0.061, 13.697], [13.635, -4.524, 13.727], [7.338, -0.198, 14.25], [14.059, 4.308, 14.324], [8.714, -4.76, 14.348], [15.455, -0.247, 14.338], [3.153, -2.811, 14.834], [9.802, 1.766, 14.844], [4.538, -7.45, 14.85], [11.194, -2.775, 14.858], [5.538, -1.917, 14.738], [12.232, 2.526, 14.709], [6.9, -6.518, 14.857], [13.631, -2.0, 14.808], [8.668, -2.243, 15.278], [15.455, 2.213, 15.347], [7.298, 2.206, 15.378], [16.862, -2.364, 15.37], [15.084, -5.26, 17.131], [15.603, -12.146, 17.482], [13.574, -9.401, 16.842], [18.259, -4.779, 17.309], [15.882, -1.707, 17.837], [16.57, -8.55, 16.938], [21.482, -4.697, 16.805], [19.475, -1.72, 17.602], [20.105, -7.8, 17.694], [24.924, -4.869, 17.32], [23.069, -1.746, 17.49], [23.414, -7.945, 17.123], [26.69, -1.697, 17.623], [27.124, -8.0, 17.612], [15.625, -6.976, 20.19], [13.618, -4.06, 20.655], [14.294, -10.219, 20.052], [19.014, -6.657, 20.54], [16.99, -3.824, 20.45], [17.557, -9.804, 20.728], [22.422, -6.503, 20.197], [20.414, -3.483, 20.401], [21.089, -9.719, 20.544], [25.797, -6.094, 20.476], [23.756, -3.231, 20.556], [21.682, -0.22, 20.579], [27.131, -2.857, 20.568], [25.101, 0.083, 20.699], [15.969, -8.872, 23.453], [13.91, -5.944, 23.453], [11.851, -3.015, 23.453], [19.342, -8.547, 23.453], [17.283, -5.618, 23.453], [15.224, -2.69, 23.453], [22.716, -8.222, 23.453], [20.657, -5.293, 23.453], [18.598, -2.364, 23.453], [26.09, -7.896, 23.453], [24.031, -4.967, 23.453], [21.972, -2.039, 23.453], [27.404, -4.642, 23.453], [25.345, -1.713, 23.453], [15.473, -4.75, 26.313], [16.217, -10.934, 26.313], [14.158, -8.005, 26.313], [18.846, -4.425, 26.313], [16.787, -1.496, 26.313], [17.532, -7.679, 26.313], [22.22, -4.1, 26.313], [20.161, -1.171, 26.313], [20.905, -7.354, 26.313], [25.593, -3.774, 26.313], [23.534, -0.845, 26.313], [24.279, -7.028, 26.313], [26.908, -0.52, 26.313], [27.652, -6.703, 26.313]]}, "structure_relaxed_by_DFT": {"cell_angstrom": [[2.803, -9.112, 0.0], [14.809, 4.556, 0.0], [0.0, 0.0, 31.813]], "elements": ["Si", "Si", "Si", "Si", "Si", "Si", "Si", "Si", "Si", "Si", "Si", "Si", "Si", "Si", "Si", "Si", "Ta", "Ta", "Ta", "Ta", "Ta", "Ta", "Ta", "Ta", "Ta", "Ta", "Ta", "Ta", "Si", "Si", "Si", "Si", "Si", "Si", "Si", "Si", "Si", "Si", "Si", "Si", "Si", "Si", "Si", "Si", "Si", "Si", "Si", "Si", "Si", "Si", "Si", "Si", "Ta", "Ta", "Ta", "Ta", "Ta", "Ta", "Ta", "Ta", "Ta", "Ta", "Ta", "Ta", "Si", "Si", "Si", "Si", "Si", "Si", "Si", "Si", "Si", "Si", "Si", "Si", "Si", "Si", "Si", "Si", "Si", "Si", "Si", "Si", "Si", "Si", "Si", "Si", "Ta", "Ta", "Ta", "Ta", "Ta", "Ta", "Ta", "Ta", "Ta", "Ta", "Ta", "Ta", "Si", "Si", "Si", "Si", "Si", "Si", "Si", "Si", "Pb", "Pb", "Pb", "Pb", "Pb", "Pb", "Pb", "Pb", "Pb", "Pb", "Pb", "Pb", "Pb", "Pb", "Pb", "Pb", "Pb", "Pb", "Pb", "Pb", "Pb", "Pb", "Pb", "Pb", "Pb", "Pb", "Pb", "Pb", "Pb", "Pb", "Pb", "Pb", "Pb", "Pb", "Pb", "Pb", "Pb", "Pb", "Pb", "Pb", "Pb", "Pb", "Pb", "Pb", "Pb", "Pb", "Pb", "Pb", "Pb", "Pb", "Pb", "Pb", "Pb", "Pb", "Pb", "Pb"], "positions_angstrom": [[8.347, -3.622, 5.619], [15.051, 0.934, 5.619], [6.946, 0.934, 5.619], [16.452, -3.622, 5.619], [6.411, -4.965, 5.5], [13.115, -0.409, 5.5], [5.01, -0.409, 5.5], [14.517, -4.965, 5.5], [3.077, -3.959, 6.242], [9.78, 0.596, 6.242], [4.478, -8.515, 6.242], [11.182, -3.959, 6.242], [5.642, -2.119, 6.922], [12.346, 2.437, 6.922], [7.044, -6.675, 6.922], [13.748, -2.119, 6.922], [8.024, -1.247, 6.799], [14.727, 3.309, 6.799], [9.425, -5.803, 6.799], [16.129, -1.247, 6.799], [3.158, -1.491, 7.307], [12.664, -6.047, 7.307], [4.559, -6.047, 7.307], [11.263, -1.491, 7.307], [7.01, -4.055, 8.021], [13.713, 0.501, 8.021], [5.608, 0.501, 8.021], [15.115, -4.055, 8.021], [1.387, -3.316, 7.916], [8.09, 1.24, 7.916], [2.788, -7.872, 7.916], [9.492, -3.316, 7.916], [4.466, -3.614, 8.404], [11.17, 0.942, 8.404], [3.064, 0.942, 8.404], [12.571, -3.614, 8.404], [1.318, -0.78, 9.058], [10.825, -5.336, 9.058], [2.72, -5.336, 9.058], [9.424, -0.78, 9.058], [6.997, -1.497, 9.158], [13.701, 3.059, 9.158], [8.398, -6.053, 9.158], [15.102, -1.497, 9.158], [4.551, -1.086, 9.733], [14.058, -5.642, 9.733], [5.953, -5.642, 9.733], [12.656, -1.086, 9.733], [8.41, -3.706, 10.234], [15.113, 0.849, 10.234], [7.008, 0.849, 10.234], [16.515, -3.706, 10.234], [2.772, -2.887, 10.262], [9.476, 1.668, 10.262], [4.174, -7.443, 10.262], [10.878, -2.887, 10.262], [5.932, -3.163, 10.845], [12.647, 1.394, 10.862], [4.531, 1.401, 10.853], [14.044, -3.161, 10.865], [8.404, -1.137, 11.472], [15.11, 3.387, 11.474], [9.793, -5.69, 11.488], [16.503, -1.164, 11.495], [2.792, -0.435, 11.46], [12.297, -4.984, 11.486], [4.197, -4.999, 11.485], [10.908, -0.434, 11.473], [5.894, -0.658, 11.942], [15.41, -5.221, 11.974], [7.291, -5.222, 11.975], [14.006, -0.676, 11.989], [4.137, -2.385, 12.525], [10.835, 2.17, 12.526], [5.534, -6.94, 12.548], [12.237, -2.392, 12.559], [1.726, -3.184, 12.633], [8.411, 1.446, 12.609], [3.114, -7.724, 12.625], [9.814, -3.155, 12.629], [7.355, -2.741, 13.253], [14.096, 1.808, 13.292], [5.946, 1.854, 13.325], [15.477, -2.751, 13.337], [1.76, -0.815, 13.799], [11.227, -5.313, 13.902], [3.161, -5.352, 13.901], [9.855, -0.749, 13.811], [5.554, -4.48, 13.743], [12.266, 0.054, 13.777], [4.144, 0.067, 13.715], [13.648, -4.508, 13.737], [7.368, -0.204, 14.231], [14.093, 4.31, 14.34], [8.734, -4.764, 14.338], [15.462, -0.249, 14.351], [3.196, -2.839, 14.849], [9.836, 1.741, 14.833], [4.557, -7.473, 14.852], [11.224, -2.814, 14.878], [5.562, -1.915, 14.766], [12.242, 2.556, 14.771], [6.901, -6.49, 14.896], [13.635, -1.999, 14.853], [8.673, -2.25, 15.286], [15.5, 2.199, 15.365], [7.334, 2.19, 15.412], [16.88, -2.376, 15.384], [15.188, -4.901, 17.098], [15.49, -12.016, 17.618], [13.532, -9.428, 16.933], [18.351, -4.808, 17.286], [15.709, -1.573, 17.687], [16.508, -8.41, 16.905], [21.496, -4.714, 16.836], [19.389, -1.657, 17.538], [20.16, -7.76, 17.728], [24.88, -4.95, 17.294], [23.078, -1.801, 17.478], [23.486, -7.946, 17.164], [26.888, -1.624, 17.528], [27.069, -8.057, 17.587], [15.644, -6.994, 19.821], [13.696, -4.107, 20.68], [14.261, -10.171, 20.194], [18.987, -6.642, 20.543], [17.023, -3.869, 20.281], [17.576, -9.763, 20.693], [22.4, -6.5, 20.162], [20.439, -3.444, 20.345], [21.123, -9.777, 20.494], [25.76, -6.059, 20.45], [23.751, -3.203, 20.528], [21.688, -0.186, 20.611], [27.158, -2.825, 20.479], [25.128, 0.107, 20.66], [15.963, -8.919, 23.339], [13.904, -5.99, 23.339], [11.845, -3.062, 23.339], [19.337, -8.594, 23.339], [17.278, -5.665, 23.339], [15.219, -2.736, 23.339], [22.71, -8.268, 23.339], [20.651, -5.34, 23.339], [18.592, -2.411, 23.339], [26.084, -7.943, 23.339], [24.025, -5.014, 23.339], [21.966, -2.085, 23.339], [27.398, -4.689, 23.339], [25.34, -1.76, 23.339], [15.467, -4.797, 26.199], [16.211, -10.98, 26.199], [14.152, -8.052, 26.199], [18.84, -4.472, 26.199], [16.782, -1.543, 26.199], [17.526, -7.726, 26.199], [22.214, -4.146, 26.199], [20.155, -1.218, 26.199], [20.899, -7.401, 26.199], [25.588, -3.821, 26.199], [23.529, -0.892, 26.199], [24.273, -7.075, 26.199], [26.902, -0.567, 26.199], [27.647, -6.75, 26.199]]}, "work_of_adhesion_is_capped": "The calculated work to part is larger than the metal's own work of cohesion, so the work of adhesion is the latter. The work to part is the interface's, and a margin of under about 0.1 J/m² doesn't settle which would break first.", "run_times": ["search of a film's placings with PET-MAD (164 atoms): 153 s on 16 vCPUs (AMD EPYC).", "r²SCAN+rVV10 relaxation of a slab, 5 runs (56 to 164 atoms): 67 to 789 s each on 16 vCPUs (AMD EPYC, Intel Xeon)."]}